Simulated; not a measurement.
{"formula": "Ca2Pt3InGa4", "space_group": "P-4m2", "property": "orbital make-up of the electronic states", "method": {"name": "r²SCAN, with Löwdin's projections of the states", "program": "our DFT code", "known_error": "In our tests on 61 crystals, our DFT code and VASP agreed within 0.05 eV on a centre and 1 point on a share nine times in ten, but another choice of orbitals often changes a share by 10 to 60% of itself, and typically moves a centre by 0.1 eV, or by 0.3 for an early metal's d and 0.7 for a metal's p."}, "notes": ["Our DFT code projects the states on free atoms' orbitals, made orthogonal by Löwdin's method, and our own script averages over energy, so counts and shares are approximate.", "A shell's centre is the mean energy of the middle 80% of its filled states, over all its element's atoms, and its marks are the means around their 10% and 90% points. Its count includes its share of the bonds, so a formally empty shell has one too.", "Energies are from the Fermi level, and states are counted down to −12 eV, or −17 for In 5s, In 5p, Ga 4s and Ga 4p. A shell may have gaps between its marks, so its centre is a mean and needn't be a level. Weight in a distant band can pull a mark far out, and the centre too.", "Densities of states are of both spins, and are converged to about 5%, except beside narrow peaks and in dips. Those at the Fermi level are averaged over about 0.1 eV, so beside a steep edge they take in its tail.", "The rest of the states lies in shells that aren't named, such as most elements' outer s, or in no orbital, as between the atoms. Most metals' empty p shells aren't projected on, so their neighbours' counts and shares take in part of that weight.", "The empty d shell of Ca is projected on for the shares, and not for the counts.", "The d shell of Ca is wide enough to take in part of the neighbours' states, so its weight at the Fermi level can be too high.", "These states are calculated without spin–orbit coupling, which would split In 5p and Pt 5d."], "values": {"filled_shells": {"Pt 5d": {"electrons_per_atom": 9.1, "centre_eV": -3.55, "lower_mark_eV": -5.1, "upper_mark_eV": -2.0}, "In 5s": {"electrons_per_atom": 1.0, "centre_eV": -6.52, "lower_mark_eV": -9.6, "upper_mark_eV": -1.5}, "In 5p": {"electrons_per_atom": 2.3, "centre_eV": -3.88, "lower_mark_eV": -8.0, "upper_mark_eV": -0.7}, "Ga 4s": {"electrons_per_atom": 1.2, "centre_eV": -6.77, "lower_mark_eV": -9.5, "upper_mark_eV": -1.6}, "Ga 4p": {"electrons_per_atom": 2.4, "centre_eV": -3.35, "lower_mark_eV": -7.2, "upper_mark_eV": -0.4}}, "states_at_the_fermi_level_per_eV_per_atom": 0.44, "mean_states_per_eV_per_atom_in_ranges_from_the_fermi_level": {"−1.5 to 0 eV": 0.42, "−0.3 to 0 eV": 0.44, "0 to 0.3 eV": 0.45, "0 to 1.5 eV": 0.37}, "shares_at_the_fermi_level_percent": {"Ga 4p": 43, "Pt 5d": 20, "Ca 3d": 17, "In 5p": 6, "Ga 4s": 5, "In 5s": 1, "the rest": 8}, "states_at_the_fermi_level_per_eV_per_atom_of_its_element": {"Ca 3d": 0.38, "Pt 5d": 0.29, "In 5s": 0.045, "In 5p": 0.27, "Ga 4s": 0.052, "Ga 4p": 0.47}}, "structure": {"cell": {"a": 4.231, "c": 10.932}, "sites": [["Ca", "2g", 0, 0.5, 0.2589], ["Pt", "1a", 0, 0, 0], ["Pt", "2g", 0, 0.5, 0.6269], ["In", "1b", 0.5, 0.5, 0], ["Ga", "1c", 0.5, 0.5, 0.5], ["Ga", "1d", 0, 0, 0.5], ["Ga", "2g", 0, 0.5, 0.8518]], "relaxed_in": "r²SCAN", "starting_structure": "a calculated one from the Alexandria database"}, "ground_state": {"method": "r²SCAN", "program": "our DFT code", "energy_above_hull_meV_per_atom": 51, "magnetic_order": "none"}, "notes_on_the_results": {"notes": ["Within 1.5 eV of the Fermi level the density of states, per eV and atom and averaged over about 0.1 eV, is highest (0.46) at −1.20 eV. Within 1.5 eV of the Fermi level it is lowest (0.26) at +1.45 eV."]}, "run_times": {"this_property": ["Our DFT code, r²SCAN single point with density of states, 2 runs (10 atoms, 324 k-points, 1,536-point k-mesh for the density of states): 32 to 37 s each on 16 vCPUs (AMD EPYC).", "Of these, the runs added for the analysis of the shells (methods run: r²SCAN) used 9.9 vCPU-minutes.", "Of these, the runs added for the analysis of the Fermi level (methods run: r²SCAN) used 8.5 vCPU-minutes.", "A calculation may also rest on runs that weren't added for it."]}}